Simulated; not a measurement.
{"title": "A matched pair for the selective deposition of Si: Si₃H₈, with no inhibitor, on bare Si and on Al₂O₃", "precursor": "Si₃H₈ [trisilane]", "series": ["Selective deposition: each precursor, with no inhibitor, on two surfaces. The first is bare Si(100), with buckled dimers (p(2×2)), and the second is amorphous Al₂O₃ with 7.2 OH per nm²", "Selective deposition: Si₃H₈ [trisilane], with no inhibitor, on two surfaces. The first is bare Si(100), with buckled dimers (p(2×2)), and the second is each member in turn"], "method": "Plane-wave PAW DFT, on periodic slabs. Learned potentials quenched any glass and proposed the poses and paths, and r²SCAN+rVV10 refined the lowest, so it gives the structures, bond lengths and charges. The other functionals' energies are single points on those structures, with hybrids only where the slab has a gap. A lower pose or path may exist, and only a few sorts of first reaction were searched.", "known_errors": "Such calculations failed our test of whether they predict a measured selectivity. A kinetic rule, which we fixed beforehand, turned their energies into a call of growth on one surface, on the other, or with no selectivity. It was right for 22 of 50 published cases (44%), where always saying “no selectivity” is right for 25. Of the 25 selective cases it got 6 and had 3 backwards, and it called 9 of the other 25 selective. Where all the functionals agreed it was right for 19 of 38. On 24 further cases it got 11, as does that same guess. This tests the slabs, the energies and that rule together, and says nothing of any one energy's accuracy. The simpler comparisons of rates that are given here weren't tested themselves, and neither they nor the methods' agreement should be read as a forecast of whether or where a film grows. Each surface is one small, ideal patch, which is taken to stay as it is. A rate is that of the most reactive site that was found, however scarce, so a face with few such sites can seem as reactive as one with many. Steps, grain boundaries, dirt, later reactions, the precursor's decomposition in the gas and the growth of nuclei are left out, so a ratio of first steps' rates isn't a film's selectivity. This method's transition states missed our check against measurements: r²SCAN+rVV10 put 18 of 19, mostly of small molecules on silicon and metals, lower against the gas than experiments do, and was off by 0.38 eV on average (76% of their mean size, or 3.7 decades in a rate at 250 °C), and rev-vdW-DF2 by 0.30 eV (59%). A second check judged r²SCAN+rVV10's mean errors by pass marks that we fixed beforehand. Its measurements are mostly of small molecules, and its desorptions mostly of weakly bound ones, near 200 K. The 55 free-energy barriers to desorption from metals were 22% off, mostly too high, which passes, but is no better than guessing one value for all (rev-vdW-DF2 was 30% off, mostly too low, and misses). Without Au and Ag r²SCAN+rVV10's error is 32%, which would miss. The 31 on bare oxides and graphite were 18% off, which passes (rev-vdW-DF2 was 29% off, and misses). The 20 prefactors of desorption were 1.5 decades off, mostly too high, which only just passes, but is no better than guessing one value for all. The 16 free-energy barriers to a first reaction on metals were 26% off, mostly too low, which misses (rev-vdW-DF2 was 26% off, mostly too low, and misses). The 14 free-energy barriers to a layer's decomposition on metals were 51% off, mostly too high, which misses, and is no better than guessing one value for all (rev-vdW-DF2 was 50% off, and misses). The worst was four times too high, in a perfect layer that left its fragments no free site, and 3 more layers gave no value. The 10 chances that a precursor reacts at a collision were 4.2 decades off, too high in 8, which misses, and is no better than guessing one value for all (rev-vdW-DF2 was 4.0 decades off, too high in 8, and misses). About half of those references are our estimates from the dose that saturates a face, whereas the calculation is for its best site. The 12 chances that H₂ or CH₄ reacts at a collision with a metal were 1.6 decades off, too high in 12, which passes (rev-vdW-DF2 was 1.0 decades off, too high in 10, and passes). The 43 full layers' densities were 27% off, which misses. On metals the outcome was right for 42 of 43 molecules that react on heating, and 18 of 27 that leave whole, which misses. Another 5 of its slowest cases hadn't ended. No rate was checked for a precursor of Mo, Ru or Hf, on a native oxide, or for any precursor on a layer. The Al₂O₃ slab isn't in its lowest form. The values here count from the slab as it was prepared, unless they say otherwise.", "definitions": "Energies are electronic ones, in eV, with no zero-point term. A binding energy, a top and a reaction energy count from the surface and the molecule apart, and are negative where they lie lower. A reaction's top is its highest saddle, or what stands in for one, and its products may lie higher still. Its barrier is that top above the whole molecule's bound state, as it's given. No barrier was searched between that state and the gas or a path's start, so the desorption barrier is taken as the binding's size. A reaction's values are those of the site where its path was followed, and its product may lie lower at another. A table of the fastest reaction's rates takes each method's own fastest at each temperature. A star marks what is bound to the surface, and ·H a molecule or ligand that has taken up a hydrogen.", "rates": {"about": "Rates are by transition-state theory, from each named method's energies on r²SCAN+rVV10's structures, with a value for each temperature. The spread is the range of the methods' logarithms. rev-vdW-DF2 and optB88-vdW are close kin, so their agreement shows little. Gases are ideal, with their translation, rigid rotation, symmetry number and spin. Calculated vibrations are r²SCAN+rVV10's harmonic ones, of the whole molecule and of the surface's light atoms that it engages. A small imaginary one counts as real, and any under 50 cm⁻¹ is raised to that. Estimated vibrations come from a rule of ours, which turns a gas's rigid motions into soft vibrations and is fitted to calculated ones, so their prefactors are only typical ones. On 919 calculated states, most of them outside that fit, it misses the free energy's thermal part by 12% on average (about 13-fold in a rate at 280 °C), and by far more with bulky ligands, so it's shifted to match a like calculated state where there is one. Every site is taken to cover 0.2 nm², to match the calculated one, to ignore its neighbours and to trap each molecule that strikes it while it's empty. Desorption follows from that by detailed balance. “At once” marks a constant over kT/h, about 10¹³ s⁻¹, where this theory fails and no spread is given. A reaction's rate is how fast an unreacted site is converted for good, if that were its only reaction. A product can fall back until its by-product leaves, or until a further step uses it up, which is assumed to take a second. Only the time that a site spends unreacted is counted, so a rate can exceed that step's. The rate includes the wait for a molecule, so it can't exceed the collisions, and methods that all reach that limit may still differ on the barrier. Tunnelling, other conformers and a weakly bound molecule's free gliding are left out, so the spread isn't the whole error. These are single steps on an ideal face, and not rates of growth.", "celsius": [400, 500, 600], "pressures_Pa": {"precursor": 10}}, "surfaces": {"bare Si": {"is": "bare Si(100), with buckled dimers (p(2×2))", "note": "The p(2×2) buckling stands in for the real face's closely related c(4×2).", "slab's_band_edges_from_the_vacuum_eV": {"r²SCAN+rVV10": {"highest_filled": -5.35, "lowest_empty": -4.9}, "HSE06-D3(BJ)": {"highest_filled": -5.51, "lowest_empty": -4.7}}}, "Al₂O₃": {"is": "amorphous Al₂O₃ with 7.2 OH per nm²", "note": "This is one patch of 1.1 nm² of one glass, whose sites differ from each other and from other patches'.", "slab's_band_edges_from_the_vacuum_eV": {"r²SCAN+rVV10": {"highest_filled": -6.72, "lowest_empty": -2.14}, "HSE06-D3(BJ)": {"lowest_empty": -1.92}}}}, "precursor_on_the_clean_surfaces": {"Al₂O₃": {"cell": "1.11 nm², 111 atoms before the gas, 1×1 k-points and 540 eV", "doubts": ["Some of these results are doubtful; see the notes after them."], "whole_molecule": {"held_by": "1 dihydrogen bond between its H and the face's H", "shortest_distances_Å": {"its H to the face's H": 1.88}, "binding_energy_eV": {"r²SCAN+rVV10": -0.83, "rev-vdW-DF2": -0.73, "optB88-vdW": -0.96, "HSE06-D3(BJ)": -1.01, "ωB97M-V": -0.94, "spread": "0.28 eV (34%)"}, "vibrations": "calculated", "desorption": {"log10_prefactor_per_second_at_500_C": 16.8, "log10_rate_constant_per_second": {"r²SCAN+rVV10": [12.0, 12.6, 13.1], "rev-vdW-DF2": [12.7, "at once", "at once"], "optB88-vdW": [11.0, 11.8, 12.3], "HSE06-D3(BJ)": [10.6, 11.4, 12.0], "ωB97M-V": [11.1, 11.9, 12.4], "spread": [2.1, null, null]}}}, "fastest_reaction_by_r²SCAN+rVV10_at_500_C": {"equation": "O–H* + Si₃H₈ → O–SiH₂(SiH₃)* + SiH₄", "sort": "exchange of its SiH₃ with the face's O–H", "lengths_at_its_top_Å": {"O–H, parting": 1.01, "Si–Si, parting": 2.86, "H–Si, forming": 2.24, "Si–O, forming": 1.75}, "barrier_eV": {"r²SCAN+rVV10": 1.06, "rev-vdW-DF2": 1.09, "optB88-vdW": 1.14, "HSE06-D3(BJ)": 1.02, "ωB97M-V": 1.14, "spread": "0.12 eV (11%)"}, "reaction_energy_with_the_by_product_in_the_gas_eV": {"r²SCAN+rVV10": -1.34, "rev-vdW-DF2": -1.23, "optB88-vdW": -1.42, "HSE06-D3(BJ)": -1.37, "ωB97M-V": -1.46, "spread": "0.23 eV (17%)"}, "desorption_barrier_of_the_by_product_eV": {"r²SCAN+rVV10": 0.33, "rev-vdW-DF2": 0.31, "optB88-vdW": 0.42, "HSE06-D3(BJ)": 0.41, "ωB97M-V": 0.37, "spread": "0.11 eV (33%)"}, "vibrations": "calculated and estimated", "log10_prefactor_per_second_at_500_C": 11.6}, "other_reactions": [{"equation": "O–H* + Si₃H₈ → O–SiH(SiH₃)₂* + H₂", "doubts": ["Some of these results are doubtful; see the notes after them."], "r²SCAN+rVV10": {"reaction_energy_with_the_by_product_in_the_gas_eV": -0.66}, "notes_on_the_results": {"doubts": ["Its saddle is DFT's version of a proposed path's top, and wasn't joined to the reactants and the product, so a higher one may lie on the way."]}}, {"equation": "Si₃H₈ → SiH(SiH₃)₂* + H*, with one of the face's OH pulled off it and onto the Si in the product's settled form, so that the unit has no bond to the face", "doubts": ["Some of these results are doubtful; see the notes after them."], "r²SCAN+rVV10": {"reaction_energy_eV": -0.22}, "notes_on_the_results": {"doubts": ["At 500 °C its product mostly falls back.", "A stretch of its way has no located saddle, and a higher one may lie there.", "Its product is a neutral Si₃H₈O with no bond to the face, which could desorb. That wasn't calculated, so its rate isn't that of anything's staying, and leaves out any escape before that product falls back.", "Its reaction energy is that of a lower form of the product, to which no way was calculated."]}}], "notes_on_the_results": {"doubts": ["One of the face's protons moved to, or well towards, another atom under the bound molecule. The binding includes that, and no barrier to it was searched for."]}}}, "run_times": {"about": "Measured hours of all the calculations that this pair draws on, most of which other records share. A card is a GPU.", "programs": ["dft", "dft", "PET-MAD-S 1.6.0", "simple-dftd3 1.7"], "r²SCAN+rVV10": {"core_hours": 285.24}, "rev-vdW-DF2": {"core_hours": 11.05}, "optB88-vdW": {"core_hours": 12.93}, "HSE06-D3(BJ)": {"core_hours": 31.87}, "ωB97M-V": {"core_hours": 47.65, "card_hours": 0.01}, "searches, and other runs": {"core_hours": 207.35, "card_hours": 0.26}}}